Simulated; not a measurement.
{"formula": "PdSbSe3", "space_group": "P2_1/m", "property": "relaxed structure and formation energy", "method": {"name": "r²SCAN+rVV10", "program": "dft", "known_error": "On layered crystals in our tests, it missed measured formation enthalpies by 0.08 eV per atom and volumes by 1.9% on average. Its competing phases and elements may have used any of our builds. Put on one zero, their energies agreed within 0.13 meV per atom in nine of ten, but about one magnetic run in fifty ended in another state."}, "notes": ["The values with spin–orbit coupling rest on a further run, with no atom moved. All the others leave it out.", "The hull is built from a list of measured and predicted phases of these elements, in the same method. Most of those were relaxed by a learned potential and then loosely by DFT, which in a few left the potential's cell as it was.", "In our tests the cohesive energies of 22 transition metals missed by 0.4 eV per atom on average, and a compound carries its elements' errors in proportion.", "The states at the Fermi level are averaged over about 0.1 eV.", "A label such as Se1 counts that element's sites, in the structure's order.", "The formation energy is relative to fcc Pd (ferromagnetic in r²SCAN+rVV10, unlike the real metal; the moments lower that metal by about 10 meV per Pd atom), rhombohedral Sb and trigonal Se.", "Our list of phases has no other structure of this formula, so none was compared."], "values": {"formation_energy_eV_per_atom": -0.254, "energy_above_hull_meV_per_atom": 71, "cohesive_energy_eV_per_atom": 3.32, "band_gap_eV": 0.0, "states_at_fermi_level_per_eV_per_atom": 0.7, "unenhanced_sommerfeld_coefficient_mJ_per_K2_per_mol_of_atoms": 1.65, "density_g_per_cm3": 6.67, "volume_Å3_per_atom": 23.14, "magnetic_order": "none", "formation_energy_with_spin_orbit_eV_per_atom": -0.249, "band_gap_with_spin_orbit_eV": 0.0, "states_at_fermi_level_with_spin_orbit_per_eV_per_atom": 0.7, "dimensions_of_bonding": 2, "is_polar": false, "nearest_neighbours_Å": {"Pd–Se": 2.56, "Sb–Se": 2.61}, "neighbours": {"Pd": "6 Se at 2.56 to 2.63 Å [PdSe₆ octahedron, angles 80 to 96°]", "Sb": "6 Se at 2.61 to 3.05 Å", "Se1": "2 Pd at 2.59 Å and 1 Sb at 2.61 Å", "Se2": "1 Pd at 2.56 Å and 2 Sb at 2.70 Å", "Se3": "3 Pd (1 at 2.58 and 2 at 2.63 Å) and 3 Sb (2 at 2.97 and 1 at 3.05 Å)"}, "shortest_distances_of_other_pairs_Å": {"Pd–Sb": 3.79, "Pd–Pd": 3.84, "Sb–Sb": 3.84}, "lowest_mixture_of_other_formulas": [{"formula": "PdSe2", "space_group": "P-3m1", "share_of_atoms": 0.48, "formation_energy_eV_per_atom": -0.323, "structure_is_by_analogy": true}, {"formula": "Sb2Se3", "space_group": "Pnma", "share_of_atoms": 0.4, "formation_energy_eV_per_atom": -0.289, "structure_is_from": "the Materials Project"}, {"formula": "PdSbSe", "space_group": "P2_13", "share_of_atoms": 0.12, "formation_energy_eV_per_atom": -0.452, "structure_is_from": "the Materials Project"}], "energy_above_that_mixture_meV_per_atom": 71}, "structure": {"cell": {"a": 6.611, "b": 3.839, "c": 9.12, "beta": 90.69}, "sites": [["Pd", "2e", 0.0805, 0.25, 0.3173], ["Sb", "2e", 0.4133, 0.25, 0.6927], ["Se", "2e", 0.0754, 0.25, 0.837], ["Se", "2e", 0.3917, 0.25, 0.1526], ["Se", "2e", 0.7941, 0.25, 0.5074]], "relaxed_in": "r²SCAN+rVV10", "before_relaxation": {"source": "a calculated one from the Alexandria database", "space_group": "P2_1/m", "cell": {"a": 6.71, "b": 3.89, "c": 9.442, "beta": 92.64}, "sites": [["Pd", "2e", 0.0722, 0.25, 0.3201], ["Sb", "2e", 0.4217, 0.25, 0.6881], ["Se", "2e", 0.0897, 0.25, 0.8278], ["Se", "2e", 0.3762, 0.25, 0.161], ["Se", "2e", 0.7993, 0.25, 0.5091]]}}, "notes_on_the_results": {"notes": ["DFT reaches this structure both by itself and after a learned potential has taken the relaxation's first steps. No distortion of lower symmetry was looked for, except any that an order of spins or orbitals brings, so the crystal may be unstable against one.", "Through its 6 Se, Pd shares edges with 4 Pd and 5 Sb, and corners with 3 Sb. Through its 6 Se, Sb shares edges with 5 Pd and 4 Sb, and corners with 3 Pd.", "The strongest bonds, judged by their lengths, form layers, and the shortest contact between those is Se–Se at 3.54 Å.", "The PdSe₂ in the mixture lies 9 meV per atom below a measured form, which is in space group Pbca (COD 1539273).", "No lower state came from starting with parallel or opposed spins."]}, "run_times": {"relaxation_and_ground_state": ["The learned potential PET-MAD, first guess at the structure, which DFT may not use (10 atoms): 14 s on 4 vCPUs (Intel Xeon).", "r²SCAN+rVV10 single point, 5 runs (10 atoms): from 16 s (144 k-points, light settings) to 29 s (36 k-points, spin-polarised) on 4 vCPUs (Intel Xeon), summing to 1.8 min.", "r²SCAN+rVV10 single point, 8 runs (spin-polarised, light settings): from 10 s to 25 s (both of those: 20 atoms, 72 k-points) on 16 vCPUs, summing to 2.3 min.", "r²SCAN+rVV10 relaxation, 5 runs (10 atoms): from 15 s (60 k-points, 7 steps) to 44 s (400 k-points, 6 steps) on 16 vCPUs, summing to 2.2 min.", "r²SCAN+rVV10 single point with band energies (10 atoms, 180 k-points, bands at 270 k-points): 20 s on 16 vCPUs (Intel Xeon).", "r²SCAN+rVV10 single point with density of states (10 atoms, 96 k-points, 768-point k-mesh for the density of states): 17 s on 16 vCPUs (AMD EPYC).", "r²SCAN+rVV10+SOC single point with density of states (10 atoms, 96 k-points, 768-point k-mesh for the density of states): 44 s on 16 vCPUs (AMD EPYC).", "Together these used 1.7 vCPU-hours."]}}